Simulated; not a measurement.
{"formula": "CeMgGa", "space_group": "P-62m", "property": "surface energy and work function", "of": {"face": "(0 0 0 1)", "terminations": ["Ce3Ga, with Mg3Ga2 at 2.29 Å beneath it as cut", "Mg3Ga2, with Ce3Ga at 2.29 Å beneath it as cut"]}, "method": {"name": "r²SCAN on a slab", "program": "dft", "known_error": "In our r²SCAN tests on four faces of Fe and Ni, work functions were 0.25 to 1.0 eV too low, and Fe's mean surface energy matched measurement; other magnets' are untested."}, "notes": ["The slab was started in the crystal's magnetic order, and no other was tried at the face.", "Its f electrons can settle in other orbitals than the crystal's, which isn't checked directly. In our tests that moved a metal's surface energy by about 0.1 J/m², and made an oxide's far too high.", "The surface stress is rough: in our test on one face of a metal, it went from 0.8 to 1.9 N/m with the mesh and the thickness.", "The moments are sizes, for each element's outermost atoms, however deep those lie. Each is within a sphere whose radius is about 0.4 of its atom's shortest bond, so a change in that bond at the face changes the value by that alone.", "The cut breaks 18.5 Ce–Mg (3.40 to 3.59 Å), 12.4 Ce–Ga (3.20 Å) and 6.2 Mg–Ga (2.92 Å) bonds per nm², for the two new faces together.", "The slab's two sides differ, so its energy and stress are their means, and any pair of numbers is in the order of the terminations.", "The slab is bare and stoichiometric. A learned potential (PET-OMat) chose its cut and starting positions, from which r²SCAN relaxed it, with its middle held. A reconstruction may have been missed, and no other thickness was tried.", "The remaining notes are on the crystal's structure and ground state.", "r²SCAN leaves the 4f electron of trivalent Ce at the Fermi level, which can make an insulator a metal. A partly filled 4f shell has several states in r²SCAN, and a calculation can end in one that is up to 0.1 eV per atom above the lowest.", "r²SCAN can give a metal moments that are too large, or that the real one lacks, and can choose the wrong order."], "caution": "Some of these results are doubtful; see the notes after them.", "structure": {"cell": {"a": 7.489, "c": 4.587}, "sites": [["Ce", "3f", 0.4235, 0, 0], ["Mg", "3g", 0.7583, 0, 0.5], ["Ga", "1a", 0, 0, 0], ["Ga", "2d", "1/3", "2/3", 0.5]], "relaxed_in": "r²SCAN", "starting_structure": "a measured one from the Crystallography Open Database", "slab": {"atoms": 36, "thickness_A": 18.3, "surface_cell": {"a": 7.49, "b": 7.49, "gamma": 120.0}}}, "values": {"mean_surface_energy_J_per_m2": 1.12, "work_function_eV": [3.06, 3.73], "mean_tensile_surface_stress_averaged_over_directions_N_per_m": 0.7, "outer_atoms_move_out_from_slab_middle_A": [{"Ce": -0.05, "Ga": -0.02}, {"Mg": -0.05, "Ga": -0.29}], "moment_within_spheres_of_topmost_atoms_μB": [{"Ce": 1.19}, {"Ce": 0.97}], "their_moment_within_spheres_in_the_crystal_μB": [{"Ce": 1.04}, {"Ce": 1.04}]}, "ground_state": {"method": "r²SCAN", "program": "dft", "energy_above_hull_meV_per_atom": 0, "magnetic_order": "antiferromagnetic", "kind_of_order_is_decided_in_this_method": false}, "notes_on_the_results": {"notes": ["The crystal itself has a stress across the face that comes to 0.6 N/m, so the surface stress may be off by about as much.", "The final run, on a finer mesh than the relaxation's, leaves forces of up to 0.12 eV/Å, so the moves are rough.", "The remaining notes are on the crystal's structure and ground state.", "The magnetic order is undecided, since the states that were compared may fill their orbitals differently."]}, "run_times": {"this_property": ["The learned potential PET-OMat, first guess at the structure, which DFT may not use (18 atoms): 9 s on 4 vCPUs (AMD EPYC).", "The learned potential PET-OMat, screening and relaxations of candidate slabs, 4 runs: from 29 s (at most 96 atoms, 1 face) to 3.4 min (at most 96 atoms, 9 faces) on 16 vCPUs (AMD EPYC), summing to 8.2 min.", "r²SCAN relaxation in a fixed cell, with its SCF unconverged, 4 runs (72 atoms, 12 k-points, spin-polarised, cell with vacuum): 70 min to 2.7 h each on 32 vCPUs, summing to 7.2 h.", "r²SCAN relaxation in a fixed cell, with its SCF unconverged, 2 runs (36 atoms, spin-polarised, cell with vacuum): 12 min (20 k-points) and 12 min (25 k-points) on 16 vCPUs (AMD EPYC).", "r²SCAN relaxation in a fixed cell, out of memory, 2 runs (72 atoms, 12 k-points, spin-polarised, cell with vacuum): 2 to 3 s each on 32 vCPUs.", "r²SCAN relaxation in a fixed cell, 2 runs (36 atoms, spin-polarised, cell with vacuum, 4 steps): 44 min (25 k-points) and 76 min (20 k-points) on 32 vCPUs (AMD EPYC).", "r²SCAN single point, with its SCF unconverged, 3 runs (spin-polarised): from 16 min (18 atoms, 480 k-points) to 93 min (36 atoms, 48 k-points, cell with vacuum) on 16 vCPUs (AMD EPYC), summing to 2.2 h.", "r²SCAN single point, 3 runs (spin-polarised): from 36 min (18 atoms, 480 k-points) to 2.0 h (36 atoms, 48 k-points, cell with vacuum) on 32 vCPUs, summing to 3.8 h.", "r²SCAN single point (18 atoms, 8×8×8 k-mesh, spin-polarised): 5.1 min on 16 vCPUs (AMD EPYC).", "Together these used 463 vCPU-hours.", "These runs were for 4 cuts of its faces together."]}}